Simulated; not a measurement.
{"formula": "YNiSi", "space_group": "Pnma", "property": "Bader charges", "method": {"name": "r²SCAN, with Bader's analysis of the density", "program": "our DFT code", "known_error": "In our tests on over 100 crystals, our DFT code's and VASP's mean charges of an element differed by 0.01 e in the median, and by about 0.3 e at most, in perchlorates, where our DFT code's match a calculation with all the electrons."}, "notes": ["A Bader charge is not an oxidation state: in a salt it's usually smaller, and in an alloy it also counts how the atoms share the space.", "Our own script averages the atoms' charges, and gives any maximum of the density on a bond between two like atoms of a non-metal or metalloid to those atoms.", "Electrons between the atoms, as in an electride, count as an atom's unless the density has a maximum there.", "The remaining notes are on the crystal's structure and ground state.", "A real form can lie above another if it is made at high pressure or temperature. DFT can also misrank two forms, as r²SCAN puts rutile above anatase, and hcp Co above bcc."], "values": {"mean_charges_e": {"Y": 1.66, "Ni": -0.8, "Si": -0.86}, "mean_basin_volumes_Å3": {"Y": 14.6, "Ni": 16.4, "Si": 19.9}}, "structure": {"cell": {"a": 6.875, "b": 4.14, "c": 7.15}, "sites": [["Y", "4c", 0.0087, 0.25, 0.2022], ["Ni", "4c", 0.3146, 0.25, 0.9191], ["Si", "4c", 0.1917, 0.25, 0.5881]], "relaxed_in": "r²SCAN", "starting_structure": "a calculated one from the Materials Project"}, "ground_state": {"method": "r²SCAN", "program": "our DFT code", "energy_above_hull_meV_per_atom": 9, "magnetic_order": "none"}, "notes_on_the_results": {"notes": ["The remaining notes are on the crystal's structure and ground state.", "The crystal lies 9 meV per atom above another structure of this formula, one built by analogy with a form of CeNiSi, in space group I4_1md."]}, "run_times": {"this_property": ["Our DFT code, r²SCAN single point with Bader charges (12 atoms, 450 k-points): 9 s on 16 vCPUs (AMD EPYC)."]}}